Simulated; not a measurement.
{"film": "amorphous In–Ga–Zn oxide (In:Ga:Zn = 2:1:1)", "defect": "one added F", "series": "Added F atoms in amorphous In–Ga–Zn oxide (In:Ga:Zn = 2:1:1), from site to site", "method": "Plane-wave PAW DFT in our DFT code, at the one k-point (¼, ¼, ¼) and at the film's own fixed lattice. r²SCAN found the structures, with the middle of a smooth cutoff at 330 eV in the searches and then at 540 eV. HSE06, DD-PBE0 and HISS are single points at those structures, at 510 eV. DD-PBE0 has 1/ε∞ = 0.267 of exact exchange, by the film's calculated ε∞, and HISS is a double range-separated hybrid. An even number of electrons was relaxed without spin, and then tested for a lower magnetic state in r²SCAN, but not in the hybrids. \"HSE06, relaxed\" is no single point, but has each structure converged again in HSE06. At each charge DFT relaxed starting structures about the site. Where a first round of those gave a form of the wanted sort, with an even number of electrons, a learned potential proposed more. The lowest form of that sort was taken, which needn't be the lowest in the cell. Where hops were searched, it then settled, step by step, into any lower minimum that it reaches with its charge kept, either over less than 0.2 eV or, if that minimum is no hop away, by a way no higher than its lowest hop. The film wasn't annealed about it. Only the ion F⁻ was searched, between the film's atoms or in the place of an O that it pushes out. The first starts lay within about 3.5 Å of the chosen O, and were followed wherever they relaxed to. A formation energy has the Fermi level at the same method's conduction edge, counts F from ½F₂ at rest, and has Kumagai and Oba's correction for a charge's images. The edges are from a 2×2×2 mesh through Γ. Electrons that spread over more than a quarter of the atoms are the band's, and give no value. Atoms' charges and spins, lengths and harmonic wavenumbers are r²SCAN's, the last with all but the defect's own atoms held. A free energy adds the ideal gases, those atoms' modes and an O₂'s spin states, less the chosen O's three modes for each O of the film that those atoms include or replace, and no other change in the film's vibrations or edges. To see whether the glass itself had relaxed, each of r²SCAN's forms was undone and relaxed, which can miss a gain. A form one hop away wasn't, and may include one. It's the end of a hop that was recorded, and others may end lower. In, Ga and Zn count as bonded to O, F or N within 2.65, 2.35 and 2.5 Å, and to Cl within 0.35 more. Two anions are bonded within 2.1 Å, or 2.3 with Cl. A metal's count of O leaves out an added O₂. Its bond to O is broken or made if it passes that length by 0.15 Å on both sides. Coordinates are in Å from the middle of the defect's anions, or from the O that has most of a lone hole, as are a form's distances to the chosen site and to other forms. The film's change leaves out any atom that is added or taken out, with its bonds.", "film's_making": "The film is modelled by 8 cubic, periodic and stoichiometric cells of 171 atoms, with no surface and no hydrogen of their own. A learned potential cooled each from a melt, at 10 K/ps from 1,900 to 700 K, at no pressure. r²SCAN relaxed the cells to zero pressure, though a cube keeps a shear stress of about 1 GPa, and aged them: it put a vacancy (neutral, and +2) or a proton at each O, or a hydride beside each metal atom, relaxed, undid that and relaxed again, and kept any form that was over 0.04 eV lower with no O–O or metal–metal bond. A wider search can still find lower ones. A sputtered or ALD film isn't made so, and its structure may differ.", "known_errors": "At 30 sites of ten such defects in three compositions, r²SCAN's search was repeated with up to twice the starts and other random shakes. Of their 55 forms, 51 kept their energy within 0.05 eV. The other four differed by 0.3 to 0.5 eV (20 to 35% of r²SCAN's mean gap), two each way, so a search can miss a lower form. In cells four times as large, relaxed again in r²SCAN at the lower cutoff and with no new search, 55 formation energies moved by 0.13 eV, and 39 levels by 0.12 (root mean squares; both about 9% of that gap). Those of charged added O, of two holes and of two trapped electrons moved by up to 0.5. At the same structures, 16 r²SCAN levels differed in VASP by 0.04 eV, and 47 formation energies by 0.08 (root mean squares; 3 and 6% of that gap).", "lab_check": "No energy or level of this defect in an amorphous film was compared with a measurement, so those and their trends with composition are unchecked. In crystals, the enthalpies of making ZnF₂ and GaF₃ from their metals' oxides and F₂, with O₂ given off, were compared with measured ones, at 298 K and with r²SCAN's harmonic modes. HSE06's were 2.5% off (0.05 eV for each F; a root mean square), within our bar of 0.2 eV, r²SCAN's and DD-PBE0's 3%, and HISS's 6%. HSE06's gap of amorphous InGaZnO₄ is 21% under measured ones, and DD-PBE0's and HISS's are 8 to 9% over.", "cell": {"atoms": "In36 Ga18 Zn18 O99", "side_Å": 12.94, "film's_density_g/cm³": 6.1}, "site": "cell 8, site 152, an O that was chosen at random, apart from its cell's others", "cell's_gap_eV": {"r²SCAN": 1.18, "HSE06": 2.25, "DD-PBE0": 3.1, "HISS": 3.16, "HSE06, relaxed": 2.33}, "calculated_static_permittivity_in_the_correction": 13.8, "charges": [{"charge": "−1", "starting_structures": "45", "it_is": "a fluoride ion", "its_anions": [{"atom": "F", "its_metals_(and_how_many_O_each_has)": "Ga at 2.05 Å (5 O), In at 2.41 Å (5 O)", "Bader_charge_e": -0.82}], "from_the_chosen_site_Å": 5.21, "film's_change": {"furthest_move": "O by 0.74 Å", "move_over_0.5_Å": "2 O", "bonds_broken": "1 In–O and 1 Zn–O", "bonds_made": "2 Zn–O"}, "atoms_within_3.5_Å_xyz": "F 0.00 0.00 0.00; Ga 0.86 1.79 0.54; In -2.04 1.11 0.65; O -0.81 2.32 -0.57; Ga -0.59 -2.14 1.21; O 0.55 -1.21 2.28; In 0.02 1.45 -2.30; O -0.51 1.77 2.04; O 1.81 1.70 -1.18; O -0.22 -0.54 -2.78; O 2.37 1.03 1.42; O -2.24 -0.65 1.89; O -2.89 0.06 -0.88; O 2.50 -1.39 -1.00; O -1.68 -2.55 -0.23; Ga 1.33 -1.68 -2.46; In -2.12 -1.55 -2.07", "its_own_atoms'_wavenumbers_cm⁻¹": [310, 258, 225], "formation_energy_eV": {"r²SCAN": -2.72, "HSE06": -2.51, "DD-PBE0": -2.88, "HISS": -2.87, "HSE06, relaxed": -2.57}, "of_which_the_images'_correction_in_r²SCAN_eV": 0.09, "to_add_for_a_free_energy_eV": {"against": "1 bar of F₂", "100 °C": 0.32}}], "note_on_the_runs": "A run of rough relaxations has up to four, with the time of all and the steps of the longest.", "run_times": ["rough r²SCAN relaxations of a search, in our DFT code, 13 runs (171 to 172 atoms): 158 to 3,047 s each on 4 vCPUs (AMD EPYC, Intel Xeon).", "relaxations with a learned potential, and not DFT (172 atoms): 5 s on one shared H100.", "r²SCAN relaxation and single point, in our DFT code, 3 runs (171 to 172 atoms): 173 to 567 s each on 8 vCPUs (AMD EPYC, Intel Xeon).", "single points in HSE06, DD-PBE0, HISS, with the search for lower states, in our DFT code (172 atoms): 39 s on one H100.", "HSE06 relaxation and single point, in our DFT code (172 atoms): 24 s on one H100.", "r²SCAN force constants by finite differences, in our DFT code, 2 runs (171 to 172 atoms): 285 to 447 s each on 8 vCPUs (Intel Xeon).", "the molecule F₂ in each method, with its modes, in our DFT code (2 atoms): 270 s on 8 vCPUs (AMD EPYC).", "rough r²SCAN relaxations of a search, in our DFT code (171 atoms): 51 s on 8 vCPUs (AMD EPYC).", "single points in HSE06, DD-PBE0, HISS, with the search for lower states, in our DFT code (171 atoms): 50 s on one H200.", "HSE06 relaxation and single point, in our DFT code (171 atoms): 29 s on one H200.", "single points in r²SCAN, HSE06, DD-PBE0, HISS, with the search for lower states, in our DFT code (171 atoms): 142 s on one H100.", "single points in HSE06, with the search for lower states, in our DFT code (171 atoms): 44 s on one H200."]}